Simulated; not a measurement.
{"reaction": "[Pt(H₂O)₄]²⁺ + C₆H₄N₃⁻ ⇌ [Pt(C₆H₅N₃)(OH)(H₂O)₂]⁺ + H₂O", "what": "Binding of C₆H₄N₃⁻, to give Pt(II) with 1 × benzotriazole, at a net charge of +1", "ligand": {"name": "benzotriazole", "as_a_neutral_molecule": "C₆H₅N₃", "SMILES_without_its_movable_protons,_and_with_its_donors_numbered": "c12ccccc1[n-:1][n:2][n:3]2"}, "about": "An equilibrium in water at 25 °C and infinite dilution, of the sort that decides what wet etches, cleans and polishes dissolve and keep in solution. A complex here has one central atom, and is given in its lowest form found, with whatever number of bound waters that has. Ions and ligands are crossed to fill series, so many of these species would really precipitate, polymerise or react further, or form too slowly to be seen, and none of that is considered.", "series": ["Binding of C₆H₄N₃⁻, to give M(II) with 1 × benzotriazole, at a net charge of +1", "Binding of L, with a charge of −1, to give Pt(II) with 1 × L, at a net charge of +1", "Binding of C₆H₄N₃⁻, to give Pt(II) with n × benzotriazole, at a net charge of +2 − n"], "method": {"solvent": "There are two models of the water, both inside a continuum. The fuller one gives each solute 12 explicit outer waters, beyond any that are bound to its centre. The other has no outer waters. The continuum has no hydrogen bonds, and hydrates small or highly charged ions too weakly, so without outer waters a reaction that neutralises charge is often too favourable by many powers of ten.", "structures": "The learned potential OrbMol-v2, with a cheap continuum and corrections from DFT, searched the number of bound waters, the donors, the protons' places, the shape and the conformation. The lowest forms were then relaxed in B3LYP-D4 by PySCF, in C-PCM water with SMD's radii, with def2-SVP on H to F, def2-TZVP on heavier atoms (less the main groups' f functions), and diffuse functions on N, chalcogens and halogens. They were ranked by their free energy in ωB97M-V, the main method, less 8 kJ/mol for each bound water, which is our estimate of its gain from outer waters. The lowest was given outer waters, as were any close second and any likely form with one or two more bound waters, which may last only among outer ones. The lowest of those was then taken, by that method and the potential's vibrations, or by DFT's own where those were in doubt. It's used in every method. The model with no outer waters uses the form from which that cluster was begun, which needn't be its own lowest. Except under its clusters, a species is described below as it is with no outer waters.", "outer_waters": "The learned potential searched about 250 arrangements of the outer waters on that form, and B3LYP-D4 relaxed the whole of the likeliest cluster in which the solute keeps its protons and ligands. Its vibrations are from one-sided differences of DFT's forces, less the potential's estimate of their anharmonic error. A solute X has the chemical potential of X(H₂O)₁₂, less that of (H₂O)₁₂ at a twelfth of the liquid's concentration. One minimum so stands for the liquid's many arrangements. Bound waters may come off as it relaxes, which leaves more than 12 outer ones, and those further ones are subtracted at water's own chemical potential. The solute's conformation isn't searched again among the waters, so it may keep an inner hydrogen bond that they would really open. A free ligand, or an ion with only water's ligands, usually has the mean of two or three independent searches. Any CCSD(T) value with outer waters is ωB97M-V's, plus what CCSD(T) changes in the reaction without them, in which each proton is for this counted as H₃O⁺ less H₂O. There is none if a species has another form among the waters.", "free_energies": "All methods share the terms for nuclear motion: a rigid rotor with B3LYP-D4's unscaled harmonic vibrations, from differences of its forces, with Grimme's free-rotor entropy for modes under about 100 cm⁻¹. Small imaginary wavenumbers, which waters' nearly free turns often give, count as real. The terms include the spin's multiplicity and the symmetry number, which for a complex and its clusters is that of its donors on the nearest ideal polyhedron, halved if it's chiral and its ligand isn't. A linear complex has the whole molecule's, if that is larger. Other forms, conformers and orbital degeneracy aren't counted. Solutes are at 1 mol/L, and water is the pure liquid.", "energies": "Final energies are single points by PySCF, in the def2-TZVPD basis with density fitting, in SMD's continuum of water at 25 °C, with SMD18's radii for Br and I and at least 2 Å for each metal. Elements past Kr have def2's scalar-relativistic core potentials, and there is no other relativity, no spin–orbit coupling and no counterpoise correction. The second continuum is C-PCM, with 1.2 times the van der Waals radii (1.32 Å for H, and at least 2.4 Å for metals) and no surface tensions. The values in a vacuum are on the same structures. There most ions with two or more negative charges don't bind their last electrons, which only the basis holds in. CCSD(T) is a composite estimate of its basis limit in a vacuum, with ωB97M-V's solvation energy added: Hartree–Fock in quadruple zeta, MP2's correlation extrapolated from triple and quadruple zeta (both by PySCF), and Psi4's DLPNO-CCSD(T) less its local MP2 in triple zeta, with its normal cut-offs, but for a tight one on pairs and looser ones on triples. The bases are jun-cc-pV(n+d)Z for H, B to F and Al to Cl, cc-pwCVnZ for the d block, and aug-cc-pwCVnZ less its highest diffuse shell for the heavier p block, with core potentials from Cu on. The d block's outer cores and the heavier p block's d shells are correlated, and other cores are frozen. On 14 small reactions of ours, the local approximation was 0.014 eV (0.6% of their mean size) from canonical CCSD(T) on average, and at most 0.04 eV (3%), and bound every complex a little too weakly.", "water": "With outer waters, a water molecule's chemical potential is the step from (H₂O)₁₂ to (H₂O)₁₃, by the means of about 16 searches of each. Without them, it's that of one molecule in the continuum, at 55.34 mol/L.", "properties": "Charges, spins and Wiberg's bond orders are of ωB97M-V's orbitals in SMD, in intrinsic atomic orbitals that are built on the free atoms' Hartree–Fock orbitals. The frontier levels are that calculation's too, where the lowest empty one is often a diffuse state, and the dipole is about the centre of mass.", "tests": "Of 464 species that were searched again with twice the starts, 13 came out over 14 kJ/mol lower with outer waters, which is 2.5 powers of ten in a constant, and 13 as much higher. The largest fall was 25 kJ/mol. Of 925 searches of outer waters on ions that had several, 1 ended over 25 kJ/mol above their middle one, or the lower of two. Such a stray is left out, but wouldn't be noticed in a complex with a ligand, which nearly always has only one. In 189 reactions with no outer waters, ωB97M-V/def2-QZVPPD was 2.9 kJ/mol from the main method on average (4.2% of their free energies' mean size). In 189 reactions with no outer waters, ωB97M-V by Psi4 was 0.9 kJ/mol from the main method on average (1.3% of their free energies' mean size).", "runs": "The runs below include those on rival forms, whose warnings needn't apply to the forms that are used."}, "results": [{"model": "with 12 outer waters", "equation": "[Pt(H₂O)₄]²⁺ + C₆H₄N₃⁻ ⇌ [Pt(C₆H₅N₃)(OH)(H₂O)₂]⁺ + H₂O", "known_error": "Against 553 binding constants that were measured, or follow from measured constants, ωB97M-V's values with 12 outer waters were 2.5 powers of ten off on average (50% of their mean size), with a mean error of +1.8. The other methods' average misses were: PBE0-D3(BJ) 3.3, r²SCAN-D4 2.9, CCSD(T) 2.5 (on 131). Between like-charged cases that differ only in the ion or the ligand, the 2741 changes were off by 67% of their measured mean size, and 92% of the 1754 of a power of ten or more had the right sign. Within one oxidation state, the 2708 changes were off by 67% of their measured mean size, and 92% of the 1736 of a power of ten or more had the right sign. The check of ωB97M-V, whose marks were 2 powers of ten, 50% and 85%, was missed. For the 270 with a ligand that we class, like this one, as binding by one donor, the mean error was +0.3, with a standard deviation of 1.9. For the 137 with this case's charges, the mean error was +1.3, with a standard deviation of 2.0. Too few have this ion or this ligand to give an error for those.", "scatter": "Independent searches of one solute's outer waters scatter by about 6 kJ/mol, which here is a standard deviation of about 1.3 in the value.", "log₁₀ K of binding": {"ωB97M-V": 14.1, "PBE0-D3(BJ)": 15.3, "r²SCAN-D4": 15.5, "CCSD(T)": 15.6}, "agreement": "The 4 methods agree in sign, and span 1.5, or 11% of ωB97M-V's value. They share the structures and the model of the water, whose errors aren't in that spread."}, {"model": "with no outer waters", "equation": "[Pt(H₂O)₄]²⁺ + C₆H₄N₃⁻ ⇌ [Pt(C₆H₅N₃)(OH)(H₂O)₂]⁺ + H₂O", "known_error": "Against 553 binding constants that were measured, or follow from measured constants, ωB97M-V's values with no outer waters were 9.3 powers of ten off on average (185% of their mean size), with a mean error of +9.3. The other methods' average misses were: PBE0-D3(BJ) 10.0, r²SCAN-D4 10.1, LC-ωPBE-D3(BJ) 10.4, CCSD(T) 9.1 (on 188). Between like-charged cases that differ only in the ion or the ligand, the 2741 changes were off by 121% of their measured mean size, and 93% of the 1754 of a power of ten or more had the right sign. Within one oxidation state, the 2708 changes were off by 120% of their measured mean size, and 93% of the 1736 of a power of ten or more had the right sign. The check of ωB97M-V, whose marks were 2 powers of ten, 50% and 85%, was missed. For the 270 with a ligand that we class, like this one, as binding by one donor, the mean error was +6.9, with a standard deviation of 5.1. For the 137 with this case's charges, the mean error was +7.7, with a standard deviation of 4.2. Too few have this ion or this ligand to give an error for those.", "log₁₀ K of binding": {"ωB97M-V": 24.4, "PBE0-D3(BJ)": 27.3, "r²SCAN-D4": 28.1, "LC-ωPBE-D3(BJ)": 27.0, "CCSD(T)": 25.9}, "agreement": "The 5 methods agree in sign, and span 3.7, or 15% of ωB97M-V's value. They share the structures and the model of the water, whose errors aren't in that spread.", "in_another_continuum": {"ωB97M-V in C-PCM": 31.2}}], "free_energy's_parts_kJ_per_mol": {"ωB97M-V energy in a vacuum": -1068.5, "ωB97M-V SMD solvation": 918.1, "B3LYP-D4 nuclear motion, with spin and symmetry": 11.3, "total with no outer waters": -139.1, "ωB97M-V change to the model with outer waters": 58.5, "total with 12 outer waters": -80.6}, "species": [{"species": "[Pt(H₂O)₄]²⁺", "spin": "singlet", "spins_tried": ["singlet"], "coordination_number": 4, "shape": "square planar", "bonds_to_the_centre": [{"donor": "H₂O", "B3LYP-D4_lengths_Å": [2.039, 2.04, 2.04, 2.041], "ωB97M-V_bond_orders": [0.38, 0.38, 0.38, 0.38]}], "ωB97M-V_charges_e": {"Pt": 0.98, "H₂O, on average": 0.25}, "most_positive_proton": {"on": "O", "ωB97M-V_charge_e": 0.46, "B3LYP-D4_bond_length_Å": 0.976}, "ωB97M-V_levels_eV": {"highest filled": -10.311, "lowest empty": 0.051}, "ωB97M-V_dipole_D": 0.65, "ωB97M-V_SMD_solvation_energy_kJ_per_mol": -997.2, "CCSD_T1_diagnostic": 0.0139, "B3LYP-D4_zero_point_energy_kJ_per_mol": 272.6, "B3LYP-D4_symmetric_stretch_of_the_bonds_to_the_centre_cm⁻¹": 499, "symmetry_number": 8, "searched": {"relaxations by the learned potential": 264, "constitutions ranked by DFT": 3, "forms that DFT began to relax": 5}, "its_clusters_with_outer_waters": [{"hydrogen_bonds_given_to_the_outer_waters": 8, "hydrogen_bonds_taken_from_them": 1, "ωB97M-V_charge_on_them_e": 0.76, "B3LYP-D4_bonds_to_the_centre_Å": {"H₂O": [2.037, 2.038, 2.044, 2.045]}, "ωB97M-V_chemical_potential_less_that_with_no_outer_waters_kJ_per_mol": -75.3}, {"hydrogen_bonds_given_to_the_outer_waters": 8, "hydrogen_bonds_taken_from_them": 2, "ωB97M-V_charge_on_them_e": 0.74, "B3LYP-D4_bonds_to_the_centre_Å": {"H₂O": [2.038, 2.041, 2.043, 2.046]}, "ωB97M-V_chemical_potential_less_that_with_no_outer_waters_kJ_per_mol": -69.6}, {"hydrogen_bonds_given_to_the_outer_waters": 8, "hydrogen_bonds_taken_from_them": 2, "ωB97M-V_charge_on_them_e": 0.74, "B3LYP-D4_bonds_to_the_centre_Å": {"H₂O": [2.037, 2.042, 2.043, 2.05]}, "ωB97M-V_chemical_potential_less_that_with_no_outer_waters_kJ_per_mol": -62.2}]}, {"species": "C₆H₄N₃⁻", "spin": "singlet", "ωB97M-V_most_negative_donor's_charge_e": -0.39, "ωB97M-V_levels_eV": {"highest filled": -8.042, "lowest empty": 1.337}, "ωB97M-V_dipole_D": 9.48, "ωB97M-V_SMD_solvation_energy_kJ_per_mol": -246.2, "CCSD_T1_diagnostic": 0.0124, "B3LYP-D4_zero_point_energy_kJ_per_mol": 244.1, "symmetry_number": 2, "searched": {"relaxations by the learned potential": 176, "constitutions ranked by DFT": 1, "forms that DFT began to relax": 2}, "its_clusters_with_outer_waters": [{"hydrogen_bonds_given_to_the_outer_waters": 0, "hydrogen_bonds_taken_from_them": 5, "ωB97M-V_charge_on_them_e": -0.36, "ωB97M-V_chemical_potential_less_that_with_no_outer_waters_kJ_per_mol": -1.6}, {"hydrogen_bonds_given_to_the_outer_waters": 0, "hydrogen_bonds_taken_from_them": 5, "ωB97M-V_charge_on_them_e": -0.35, "ωB97M-V_chemical_potential_less_that_with_no_outer_waters_kJ_per_mol": -9.4}, {"hydrogen_bonds_given_to_the_outer_waters": 0, "hydrogen_bonds_taken_from_them": 4, "ωB97M-V_charge_on_them_e": -0.36, "ωB97M-V_chemical_potential_less_that_with_no_outer_waters_kJ_per_mol": -2.5}]}, {"species": "[Pt(C₆H₅N₃)(OH)(H₂O)₂]⁺", "spin": "singlet", "spins_tried": ["singlet"], "coordination_number": 4, "shape": "square planar", "opposite_each_other": ["H₂O and OH", "H₂O and ring N (like atom 1) of C₆H₅N₃"], "bonds_to_the_centre": [{"donor": "ring N (like atom 1) of C₆H₅N₃", "B3LYP-D4_lengths_Å": [1.982], "ωB97M-V_bond_orders": [0.5]}, {"donor": "OH", "B3LYP-D4_lengths_Å": [1.977], "ωB97M-V_bond_orders": [0.56]}, {"donor": "H₂O", "B3LYP-D4_lengths_Å": [2.087, 2.106], "ωB97M-V_bond_orders": [0.29, 0.28]}], "ωB97M-V_charges_e": {"Pt": 0.87, "C₆H₅N₃": 0.3, "H₂O, on average": 0.2, "OH": -0.57}, "the_ligands'_movable_protons_are_on": {"ring N (like atom 1)": 1}, "most_positive_proton": {"on": "O", "ωB97M-V_charge_e": 0.45, "B3LYP-D4_bond_length_Å": 0.974}, "ωB97M-V_levels_eV": {"highest filled": -9.18, "lowest empty": 0.091}, "ωB97M-V_dipole_D": 8.83, "ωB97M-V_SMD_solvation_energy_kJ_per_mol": -294.4, "CCSD_T1_diagnostic": 0.015, "B3LYP-D4_zero_point_energy_kJ_per_mol": 454.8, "symmetry_number": 1, "searched": {"relaxations by the learned potential": 440, "constitutions ranked by DFT": 32, "forms that DFT began to relax": 10}, "other_forms": [{"form": "[Pt(C₆H₄N₃)(H₂O)₃]⁺", "spin": "singlet", "shape": "square planar", "donors": {"ring N (like atom 2) of C₆H₄N₃": 1, "H₂O": 3}, "free_energy_above_it_with_no_outer_waters_kJ_per_mol": {"ωB97M-V": 10.8, "PBE0-D3(BJ)": 11.2, "r²SCAN-D4": 14.2, "LC-ωPBE-D3(BJ)": 15.4}}], "B3LYP-D4_harmonic_wavenumbers_cm⁻¹": "14i 45 66 83 118 132 156 166 173 195 222 225 269 342 417 430 443 466 554 578 580 605 628 638 658 698 770 772 774 793 802 886 918 990 992 1015 1034 1072 1131 1147 1192 1264 1308 1330 1370 1429 1433 1484 1544 1586 1589 1652 1678 3197 3207 3225 3228 3569 3702 3712 3770 3781 3789", "B3LYP-D4_atoms_Å": "Pt 0.000 0.000 0.000; C 0.865 -3.945 1.047; C 1.618 -4.903 1.746; C 2.647 -4.406 2.531; C 2.922 -3.013 2.626; C 2.178 -2.070 1.936; C 1.134 -2.566 1.136; N 0.205 -1.944 0.329; N -0.582 -2.825 -0.224; N -0.202 -4.018 0.197; H 1.400 -5.968 1.670; H 3.267 -5.103 3.098; H 3.746 -2.684 3.263; H 2.380 -1.001 2.003; O -0.180 2.058 -0.298; O 1.790 0.155 -0.826; O -1.923 0.025 0.858; H -0.705 -4.845 -0.129; H -1.016 2.312 -0.729; H 0.530 2.406 -0.868; H 2.151 -0.727 -0.999; H -2.556 -0.563 0.408; H -1.925 -0.252 1.791", "forms_compared_with_outer_waters": {"about": "Each is from its own search, and as DFT left it. Their free energies are by ωB97M-V and the learned potential's vibrations, and are unsure by about 10 kJ/mol. ", "forms": [{"form": "[Pt(C₆H₅N₃)(OH)(H₂O)₂]⁺", "spin": "singlet", "shape": "square planar", "donors": {"ring N (like atom 1) of C₆H₅N₃": 1, "H₂O": 2, "OH": 1}, "the_ligands'_movable_protons_are_on": {"ring N (like atom 1)": 1}, "free_energy_kJ_per_mol": 0}, {"form": "[Pt(C₆H₄N₃)(H₂O)₃]⁺", "spin": "singlet", "shape": "square planar", "donors": {"ring N (like atom 2) of C₆H₄N₃": 1, "H₂O": 3}, "free_energy_kJ_per_mol": 6}]}, "its_clusters_with_outer_waters": [{"hydrogen_bonds_given_to_the_outer_waters": 5, "hydrogen_bonds_taken_from_them": 4, "ωB97M-V_charge_on_them_e": 0.18, "B3LYP-D4_bonds_to_the_centre_Å": {"ring N (like atom 1) of C₆H₅N₃": [1.985], "OH": [2.016], "H₂O": [2.068, 2.075]}, "ωB97M-V_chemical_potential_less_that_with_no_outer_waters_kJ_per_mol": -24.1}], "the_first_cluster's_B3LYP-D4_atoms_Å": "Pt 0.000 0.000 0.000; C 1.546 -3.837 0.567; C 2.471 -4.733 1.131; C 3.326 -4.202 2.083; C 3.272 -2.834 2.472; C 2.361 -1.950 1.918; C 1.493 -2.480 0.949; N 0.497 -1.912 0.191; N -0.034 -2.809 -0.591; N 0.570 -3.962 -0.378; H 2.507 -5.780 0.831; H 4.066 -4.852 2.555; H 3.972 -2.477 3.231; H 2.310 -0.900 2.209; O -0.499 2.000 -0.239; O 1.811 0.343 -0.817; O -1.874 -0.413 0.771; H 0.340 -4.748 -1.023; H -1.400 2.121 -0.681; H 0.181 2.459 -0.818; H 2.469 0.276 -0.107; H -2.537 -0.443 0.015; H -2.196 0.267 1.429; O -4.631 2.299 0.657; H -4.033 2.024 1.388; H -5.153 1.490 0.445; O -3.454 -0.464 -1.346; H -3.234 0.442 -1.652; H -2.973 -1.103 -1.933; O 2.433 -1.735 -2.445; H 2.198 -0.954 -1.873; H 3.158 -1.427 -3.007; O -0.099 -5.430 -2.604; H 0.235 -4.679 -3.166; H 0.337 -6.231 -2.931; O 0.554 -3.141 -3.926; H -0.305 -2.726 -3.713; H 1.211 -2.625 -3.397; O -1.936 -2.277 -2.680; H -1.329 -2.430 -1.922; H -2.365 -3.157 -2.812; O -2.731 1.419 2.500; H -1.987 2.073 2.579; H -2.934 1.120 3.399; O 1.576 2.842 -1.637; H 1.453 2.891 -2.597; H 1.837 1.895 -1.445; O -0.669 3.148 2.295; H 0.117 2.917 2.813; H -0.492 2.802 1.392; O -5.900 -0.051 -0.160; H -5.084 -0.361 -0.616; H -6.053 -0.693 0.550; O -2.859 2.244 -1.353; H -2.981 2.977 -1.975; H -3.545 2.361 -0.634; O -2.795 -4.896 -3.000; H -3.323 -5.229 -2.259; H -1.882 -5.230 -2.836"}], "run_times": ["a search by a learned potential (OrbMol-v2, with a cheap continuum), with single points by B3LYP-D4 in C-PCM water in PySCF, 3 runs (3 to 13 atoms): 18 to 128 s each on 8 vCPUs (AMD EPYC, Intel Xeon).", "relaxation of the likeliest forms by B3LYP-D4 in C-PCM water, in PySCF, 3 runs (3 to 13 atoms): 17 to 214 s each on 4 vCPUs (AMD EPYC).", "a search by a learned potential (OrbMol-v2, with a cheap continuum), with single points and forces by B3LYP-D4 in C-PCM water in PySCF (13 atoms): 95 s on 8 vCPUs (AMD EPYC).", "vibrations by B3LYP-D4 in C-PCM water, in PySCF, 4 runs (3 to 13 atoms): 5 to 371 s each on 4 vCPUs (AMD EPYC, Intel Xeon).", "def2-TZVPD single points in PySCF, in four functionals in SMD water, and in ωB97M-V also in C-PCM and a vacuum, 10 runs (3 to 23 atoms): 11 to 1,381 s each on 4 vCPUs (AMD EPYC).", "relaxation of the likeliest forms by B3LYP-D4 in C-PCM water, in PySCF, 3 runs (13 to 23 atoms): 69 to 816 s each on 8 vCPUs (AMD EPYC).", "a search of outer waters by a learned potential (OrbMol-v2, with a cheap continuum), 8 runs (49 to 59 atoms): 425 to 1,732 s each on 32 vCPUs (AMD EPYC, Intel Xeon).", "relaxation with outer waters by B3LYP-D4 in C-PCM water, in PySCF, 8 runs (49 to 59 atoms): 421 to 1,236 s each on 16 vCPUs (AMD EPYC, Intel Xeon).", "vibrations with outer waters by B3LYP-D4 in C-PCM water, in PySCF, 15 runs (49 to 59 atoms): 1,008 to 2,537 s each on 32 vCPUs (AMD EPYC, Intel Xeon).", "def2-TZVPD single points in PySCF, in three functionals in SMD water, 6 runs (49 atoms): 663 to 1,036 s each on 16 vCPUs (AMD EPYC, Intel Xeon).", "a search by a learned potential (OrbMol-v2, with a cheap continuum), with single points and forces by B3LYP-D4 in C-PCM water in PySCF, 2 runs (26 atoms): 544 to 691 s each on 16 vCPUs (AMD EPYC).", "vibrations by B3LYP-D4 in C-PCM water, in PySCF, 2 runs (23 atoms): 611 to 620 s each on 16 vCPUs (Intel Xeon).", "def2-TZVPD single points in PySCF, in three functionals in SMD water, 2 runs (59 atoms): 1,513 to 1,881 s each on 32 vCPUs (AMD EPYC, Intel Xeon)."]}